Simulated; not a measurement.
{"formula": "CoRhSi", "space_group": "Cmcm", "property": "Bader charges", "method": {"name": "r²SCAN, with Bader's analysis of the density", "program": "our DFT code", "known_error": "In our tests on over 100 crystals, our DFT code's and VASP's mean charges of an element differed by 0.01 e in the median, and by about 0.3 e at most, in perchlorates, where our DFT code's match a calculation with all the electrons."}, "notes": ["A Bader charge is not an oxidation state: in a salt it's usually smaller, and in an alloy it also counts how the atoms share the space.", "Our own script averages the atoms' charges, and gives any maximum of the density on a bond between two like atoms of a non-metal or metalloid to those atoms.", "Electrons between the atoms, as in an electride, count as an atom's unless the density has a maximum there.", "The remaining notes are on the crystal's structure and ground state.", "r²SCAN puts the magnetic metals Cr, Fe and Co too low in energy beside many of their compounds, so one that has been made can seem unstable, most of all where that element is among its competing phases.", "r²SCAN can give a metal moments that are too large, or that the real one lacks, and can choose the wrong order."], "caution": "The crystal's structure or ground state is in some doubt; see the notes after the results.", "values": {"mean_charges_e": {"Co": 0.05, "Rh": -0.62, "Si": 0.57}, "mean_basin_volumes_Å3": {"Co": 10.4, "Rh": 15.7, "Si": 10.2}}, "structure": {"cell": {"a": 3.736, "b": 8.215, "c": 4.745}, "sites": [["Co", "4a", 0, 0, 0], ["Rh", "4c", 0, 0.297, 0.25], ["Si", "4c", 0, 0.6064, 0.25]], "relaxed_in": "r²SCAN", "starting_structure": "a calculated one from the Alexandria database"}, "ground_state": {"method": "r²SCAN", "program": "our DFT code", "energy_above_hull_meV_per_atom": 35, "magnetic_order": "antiferromagnetic"}, "notes_on_the_results": {"notes": ["The remaining notes are on the crystal's structure and ground state.", "The crystal's relaxation moved far from the starting structure.", "The crystal's relaxation began in space group Pnma with 12 atoms in the primitive cell, and ended within 0.03 Å of the higher symmetry of space group Cmcm."]}, "run_times": {"this_property": ["Our DFT code, r²SCAN single point with Bader charges (24 atoms, 320 k-points, spin-polarised): 81 s on 16 vCPUs (AMD EPYC)."]}}